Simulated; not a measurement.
{"formula": "VRuIr2", "space_group": "Ama2", "property": "Mössbauer parameters", "of": {"nucleus": "193Ir"}, "method": {"name": "r²SCAN", "program": "dft", "known_error": "These runs use's own PAW data, which differ from the ground state's."}, "notes": ["Spin–orbit coupling is left out, which can move the gradients at and beside Ir. In our tests it moved some heavy elements' by next to nothing, and Bi's in Bi₂Se₃ by over half."], "values": {"sites": {"Ir1": {"isomer_shift_mm_per_s": 1.06, "quadrupole_splitting_mm_per_s": -1.2, "Vzz_1e21_V_per_m2": -7.29, "asymmetry": 0.65, "Vzz_axis": "along a"}, "Ir2": {"isomer_shift_mm_per_s": 0.96, "quadrupole_splitting_mm_per_s": -1.27, "Vzz_1e21_V_per_m2": -7.94, "asymmetry": 0.49, "Vzz_axis": "along a"}}, "mean_isomer_shift_mm_per_s": 1.01}, "structure": {"cell": {"a": 4.296, "b": 9.37, "c": 5.427}, "sites": [["V", "4b", 0.25, 0.1654, 0], ["Ru", "4b", 0.25, 0.4169, 0.2556], ["Ir", "4b", 0.25, 0.1679, 0.5014], ["Ir", "4b", 0.25, 0.4166, 0.7485]], "relaxed_in": "r²SCAN", "starting_structure": "a calculated one from the Open Quantum Materials Database"}, "ground_state": {"method": "r²SCAN", "program": "dft", "energy_above_hull_meV_per_atom": 0, "magnetic_order": "none"}, "notes_on_the_results": {"notes": ["The parameters are for atoms at rest. Velocities are for the γ ray of 73 keV. The splitting has the sign of eQVzz, for the ground level's tabulated quadrupole moment Q of +751 mb (Stone, IAEA, INDC(NDS)-0833, 2021). A site's number counts its element's sites in the structure's order.", "By Löwdin's projections in the DFT code, Ir1's d orbitals hold 7.87 electrons, and dxy + dx²−y² − (dxz + dyz)/2 − dz² is 0.00, with z along the axis of Vzz; Ir2's d orbitals hold 7.86 electrons, and dxy + dx²−y² − (dxz + dyz)/2 − dz² is +0.01, with z along the axis of Vzz. These counts move charge from anions to cations, so they compare only between sites with like neighbours, and to about 0.03 electron. A positive imbalance makes Vzz more positive, but uneven p orbitals, which aren't counted, often outweigh it.", "The isomer shift is against Ir metal, from the density at the nucleus by a straight line that is fitted to the measured shifts of 7 sites. So few sites make the known error itself unsure, and five of them are complex ions, which we calculated in salts of our own choice."]}, "run_times": {"this_property": ["r²SCAN single point with electric field gradients (8 atoms, 3,510 k-points): 2.3 min on 4 vCPUs (Intel Xeon).", "r²SCAN single point with electric field gradients on a coarser k-mesh as a check (8 atoms, 1,872 k-points): 2.3 min on 4 vCPUs (Intel Xeon).", "r²SCAN single point (8 atoms, 864 k-points): 55 s on 4 vCPUs (AMD EPYC).", "Together these used 22 vCPU-minutes."]}}